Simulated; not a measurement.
{"formula": "NaLiMgSe2", "space_group": "P3m1", "property": "electric field gradients and quadrupole couplings", "method": {"name": "r²SCAN", "program": "dft", "known_error": "In our tests on 74 crystals, 83 quadrupole couplings of various elements lay typically 10% from the measured ones, and within 25% four times in five, though small ones can be far off."}, "notes": ["The gradients are for atoms at rest. Vzz is the tensor's principal value of largest size. A coupling is the size of eQVzz/h, for the isotope's tabulated quadrupole moment Q (Stone, IAEA, INDC(NDS)-0833, 2021). A site's number counts its element's sites in the structure's order.", "The remaining notes are on the crystal's structure and ground state.", "The gap in r²SCAN is typically 20 to 30% too narrow, by our tests."], "values": {"sites": {"Na": {"Vzz_1e21_V_per_m2": 0.027, "asymmetry": 0.0, "Vzz_axis": "along c", "isotope": "23Na", "quadrupole_coupling_size_MHz": 0.069, "highest_NQR_line_MHz": 0.035}, "Li": {"Vzz_1e21_V_per_m2": 0.142, "asymmetry": 0.0, "isotope": "7Li", "quadrupole_coupling_size_MHz": 0.137, "highest_NQR_line_MHz": 0.069}, "Mg": {"Vzz_1e21_V_per_m2": -0.58, "asymmetry": 0.0, "isotope": "25Mg", "quadrupole_coupling_size_MHz": 2.79, "highest_NQR_line_MHz": 0.836}, "Se1": {"Vzz_1e21_V_per_m2": -4.67, "asymmetry": 0.0}, "Se2": {"Vzz_1e21_V_per_m2": 6.76, "asymmetry": 0.0}}}, "structure": {"cell": {"a": 4.255, "c": 7.11}, "sites": [["Na", "1a", 0, 0, 0], ["Li", "1b", "1/3", "2/3", 0.315], ["Mg", "1c", "2/3", "1/3", 0.5903], ["Se", "1b", "1/3", "2/3", 0.7135], ["Se", "1c", "2/3", "1/3", 0.2338]], "relaxed_in": "r²SCAN", "starting_structure": "a calculated one, made by putting other elements into a structure from the Materials Project or the Crystallography Open Database and relaxing it with the learned potential PET-OMat"}, "ground_state": {"method": "r²SCAN", "program": "dft", "energy_above_hull_meV_per_atom": 0, "magnetic_order": "none"}, "run_times": {"this_property": ["r²SCAN single point with electric field gradients (5 atoms, 450 k-points): 10 s on 4 vCPUs (Intel Xeon)."]}}